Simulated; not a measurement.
{"formula": "Ta4AlP", "space_group": "P4/mcc", "property": "relaxed structure and formation energy", "method": {"name": "r²SCAN", "program": "our DFT code", "known_error": "On alloys and other crystals with few anions or none in our tests, it missed measured formation enthalpies by 0.05 eV per atom and volumes by 1.5% on average. Its competing phases and elements may have used any of our builds. Put on one zero, their energies agreed within 0.13 meV per atom in nine of ten, but about one magnetic run in fifty ended in another state."}, "notes": ["A learned potential took the relaxation's first steps, and DFT finished it. No distortion of lower symmetry was looked for, except any that an order of spins or orbitals brings, so the crystal may be unstable against one.", "The values with spin–orbit coupling rest on a further run, with no atom moved. All the others leave it out. In our tests on six compounds, our DFT code and VASP differed by 0.01 eV per atom on average in the coupling's effect on the formation energy.", "The hull is built from a list of measured and predicted phases of these elements, in the same method. Most of those were relaxed by a learned potential and then loosely by DFT, which in a few left the potential's cell as it was.", "In our tests the cohesive energies of 22 transition metals missed by 0.4 eV per atom on average, and a compound carries its elements' errors in proportion.", "The states at the Fermi level are averaged over about 0.1 eV.", "The formation energy is relative to bcc Ta, fcc Al and black P (measured enthalpies usually start from red P or else from white P, which lies higher).", "Our list of phases has no other structure of this formula, so none was compared."], "structure": {"cell": {"a": 6.159, "c": 5.139}, "sites": [["Ta", "8m", 0.1734, 0.3505, 0], ["Al", "2a", 0, 0, 0.25], ["P", "2c", 0.5, 0.5, 0.25]], "relaxed_in": "r²SCAN", "before_relaxation": {"source": "a calculated one from the Alexandria database", "space_group": "P4/mcc", "cell": {"a": 6.198, "c": 5.149}, "sites": [["Ta", "8m", 0.173, 0.35, 0], ["Al", "2a", 0, 0, 0.25], ["P", "2c", 0.5, 0.5, 0.25]]}}, "values": {"formation_energy_eV_per_atom": -0.488, "energy_above_hull_meV_per_atom": 71, "cohesive_energy_eV_per_atom": 6.96, "band_gap_eV": 0.0, "states_at_fermi_level_per_eV_per_atom": 0.46, "unenhanced_sommerfeld_coefficient_mJ_per_K2_per_mol_of_atoms": 1.09, "density_g_per_cm3": 13.32, "volume_Å3_per_atom": 16.24, "magnetic_order": "none", "formation_energy_with_spin_orbit_eV_per_atom": -0.506, "band_gap_with_spin_orbit_eV": 0.0, "states_at_fermi_level_with_spin_orbit_per_eV_per_atom": 0.28, "dimensions_of_bonding": 3, "is_polar": false, "nearest_neighbours_Å": {"Ta–P": 2.56, "Al–Al": 2.57}, "neighbours": {"Ta": "2 P at 2.56 Å, 2 Al at 2.73 Å and 11 Ta at 2.82 to 3.41 Å", "Al": "2 Al at 2.57 Å and 8 Ta at 2.73 Å", "P": "8 Ta at 2.56 Å and 2 P at 2.57 Å"}, "lowest_mixture_of_other_formulas": [{"formula": "Ta2Al", "space_group": "P4_2/mnm", "share_of_atoms": 0.5, "formation_energy_eV_per_atom": -0.302, "structure_is_from": "the Materials Project"}, {"formula": "Ta2P", "space_group": "Pnnm", "share_of_atoms": 0.5, "formation_energy_eV_per_atom": -0.817, "structure_is_from": "the Materials Project"}], "energy_above_that_mixture_meV_per_atom": 71}, "notes_on_the_results": {"notes": ["No lower state came from starting with parallel spins."]}, "run_times": {"relaxation_and_ground_state": ["The learned potential PET-MAD, first guess at the structure, which DFT may not use (12 atoms): 9 s on 4 vCPUs (Intel Xeon).", "Our DFT code, r²SCAN single point, 5 runs (12 atoms): from 8 s (160 k-points, light settings) to 17 s (432 k-points) on 4 vCPUs (AMD EPYC), summing to 66 s.", "Our DFT code, r²SCAN relaxation (12 atoms, 180 k-points, 7 steps): 9 s on 16 vCPUs (AMD EPYC).", "Our DFT code, r²SCAN single point with band energies (12 atoms, 250 k-points, bands at 115 k-points): 11 s on 16 vCPUs (AMD EPYC).", "Our DFT code, r²SCAN single point with density of states (12 atoms, 108 k-points, 864-point k-mesh for the density of states): 18 s on 4 vCPUs (AMD EPYC).", "Our DFT code, r²SCAN+SOC single point with density of states (12 atoms, 108 k-points, 864-point k-mesh for the density of states): 20 s on 16 vCPUs (AMD EPYC).", "Together these used 17 vCPU-minutes."]}}